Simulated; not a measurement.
{"formula": "InGa2N3", "space_group": "Cmc2_1", "property": "point defect", "of": {"defect": "O on N's site", "site": ["N", "4a", 0, 0.1926, 0.5935]}, "method": {"name": "HSE06 supercell at one k-point, with the atoms held where r²SCAN left them after a search in PBEsol, and corrected for its size", "program": "VASP 6.6.1, with our DFT code for the band gap and the permittivities, and pydefect 0.10.1 for the correction", "known_error": "Twenty donors' levels were 0.13 eV from measured ones on average, but the eight deeper than 0.1 eV were 0.3 off and the worst 1.2."}, "notes": ["Charges from +1 to −1 were calculated, in a supercell of 72 atoms whose images lie 9.9 Å apart. There, at one mean-value k-point, away from Γ, VASP relaxed twelve defect structures with PBEsol, and then, with r²SCAN, the best at each charge that the defect held. A relaxation stops, often at its first step in the second functional, once it is predicted to gain under 4 meV more in the first or 8 meV in the second, and that gain is counted. One that runs out of steps may have up to 50 meV left. The size correction (after Kumagai and Oba) uses a static permittivity of 10.6 to 12.0 by axis. Of two sites it is on the one that is lowest at a charge of +1, by 0.07 eV in PBEsol. Its other charges were started only there, and on another site its levels may differ.", "Only the nearest neighbours are listed, so longer bonds may be left out.", "A shallow level's depth isn't the hybrid's own, since the model takes its mass and permittivity from the study in r²SCAN.", "The remaining notes are on the crystal's structure and ground state.", "The gap in r²SCAN is typically 20 to 30% too narrow, by our tests."], "caution": "Some of these results are doubtful; see the notes after them.", "structure": {"cell": {"a": 9.919, "b": 5.72, "c": 5.335}, "sites": [["In", "4a", 0, 0.1751, 0], ["Ga", "8b", 0.1705, 0.3366, 0.4968], ["N", "4a", 0, 0.1926, 0.5935], ["N", "8b", 0.1804, 0.3467, 0.1304]], "relaxed_in": "r²SCAN", "starting_structure": "a calculated one from the Materials Project"}, "values": {"host_band_gap_eV": 2.16, "stable_charges": [1, 0], "transition_levels": [{"charges": "+1/0", "above_valence_band_eV": 2.15, "below_conduction_band_eV": 0.02, "kind": "shallow donor"}]}, "ground_state": {"method": "r²SCAN", "program": "our DFT code", "energy_above_hull_meV_per_atom": 12, "magnetic_order": "none"}, "notes_on_the_results": {"notes": ["VASP then ran HSE06 on two of the defect's structures and on the perfect cell, with the atoms held. Those are the states that were stable in r²SCAN or might become so, and the hybrid hasn't tested any other charge. The valence-band top is the perfect cell's highest level, moved by r²SCAN's step from its k-point to the true top, and the gap of 2.2 eV is HSE06's by our DFT code.", "As the Fermi level rises through the gap, the defect's charge goes from +1 to 0. (+1/0) is shallow: no deeper state of its electron was found, and a hydrogen-like model with a calculated band mass of 0.15 free-electron masses binds it by roughly 0.016 eV. No negative state was found to be stable in the gap.", "Counting from the valence-band top, the study from r²SCAN's energies, in the same gap, has (+1/0) shallow, about 0.016 eV from the conduction-band bottom by a hydrogen-like model.", "At a charge of +1, it has 2 Ga at 2.02 Å and 2 In at 2.25 Å, where N had 2 Ga at 1.95 Å and 2 In at 2.17 Å.", "In HSE06 some of the charge is in a band at a charge of 0, so that state is left out.", "At a charge of −1 the extra electrons spread widely from each of the search's usual starting structures that settled in PBEsol, whose conduction band lies too low. So four distorted starting structures were relaxed again at a k-point where that band lies 0.89 eV higher. The lowest structure that kept those electrons localised was relaxed in r²SCAN at the usual k-point, and kept them there too.", "These further numbers aren't settled. A state at a charge of 0 isn't counted, since some of the charge is in a band. If it is counted, then by HSE06's own states, at +1 and 0, (+1/0) lies 0.71 eV inside the conduction band. The energy of so spread an electron depends on the cell. At its one k-point, the perfect crystal's lowest empty level lies 1.16 eV above the conduction-band bottom, and the electron gains up to 0.14 eV by exchange with itself."]}, "run_times": {"this_property": ["Our DFT code, r²SCAN single point (12 atoms, 72 k-points): 5 s on 4 vCPUs (Intel Xeon 6975P-C).", "Our DFT code, HSE06 single point (12 atoms, 90 k-points): 46 s on 16 vCPUs (AMD EPYC).", "Our DFT code, r²SCAN single point with band energies (12 atoms, 150 k-points, bands at 4 k-points): 10 s on 4 vCPUs (AMD EPYC 9R45).", "Our DFT code, r²SCAN DFPT Γ-point phonons, permittivity and Born charges with their ground state (12 atoms, 144 k-points, 576-point k-mesh for the density and further k-points of its own for the field's response): 6.2 min on 4 vCPUs (AMD EPYC).", "pydefect, finite-size charge corrections, 13 runs: 2 to 4 s each on 4 vCPUs (AMD EPYC), summing to 37 s.", "Its runs, timed or not, include those on the perfect crystal, and the semilocal search for the defect's structures."]}}